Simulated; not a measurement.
{"formula": "Ba8Au3In2", "space_group": "Cmmm", "property": "plasma frequency and Fermi velocity", "method": {"name": "r²SCAN", "program": "The DFT code and BoltzTraP2 26.3.1", "known_error": "In our tests on 28 metals, its plasma frequencies missed the measured ones by 13% in the median and were mostly too high, most of all in the magnets Fe and FeSn, at 1.7 and 2.6 times the measured."}, "notes": ["BoltzTraP2 interpolated the bands from 1233 irreducible k-points. The sums over the Fermi surface are at 300 K, without spin–orbit coupling. The plasma frequency is Drude's, unscreened. All electrons are taken to have one mean free path λ, which isn't calculated. Correlations that make electrons heavier are left out."], "structure": {"cell": {"a": 11.596, "b": 16.475, "c": 5.789}, "sites": [["Ba", "4i", 0, 0.123, 0], ["Ba", "4i", 0, 0.383, 0], ["Ba", "8q", 0.2425, 0.3801, 0.5], ["Au", "2c", 0.5, 0, 0.5], ["Au", "4g", 0.243, 0, 0], ["In", "4j", 0, 0.2451, 0.5]], "relaxed_in": "r²SCAN", "starting_structure": "a calculated one from the Alexandria database"}, "values": {"plasma_frequency_eV": 2.4, "rms_fermi_velocity_1e5_m_per_s": 2.96, "resistivity_times_mean_free_path_1e-16_ohm_m2": 27.2, "lowest_plasma_frequency_eV": 1.99, "highest_plasma_frequency_eV": 2.57, "resistivity_times_mean_free_path_along_best_axis_1e-16_ohm_m2": 23.2, "resistivity_times_mean_free_path_along_worst_axis_1e-16_ohm_m2": 39.9}, "ground_state": {"method": "r²SCAN", "program": "dft", "energy_above_hull_meV_per_atom": 61, "magnetic_order": "none"}, "notes_on_the_results": {"notes": ["The plasma frequency is 2.57 eV along c, 2.57 along a and 1.99 along b, with a root mean square of 2.40. On their own k-mesh, these sums have 1.07 states per eV and atom at the Fermi level.", "The resistivity times λ is 23.2 × 10⁻¹⁶ Ω m² along c, 23.7 along a and 39.9 along b, with a harmonic mean of 27.2."]}, "run_times": {"this_property": ["r²SCAN single point with band energies, 9 runs (13 atoms, 105 k-points): from 11 s (bands at 33 k-points) to 90 s (bands at 1,233 k-points) on 16 vCPUs, summing to 8.2 min.", "BoltzTraP2, band interpolation and Boltzmann transport, 5 runs (13 atoms): from 2 s (9 bands, 33 irreducible k-points) to 9 s (10 bands, 1,233 irreducible k-points) on 4 vCPUs (Intel Xeon), summing to 19 s.", "Together these used 2.2 vCPU-hours."]}}